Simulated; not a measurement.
{"material": "P6₃/mmc Pr(0001) on P6₃/mmc V₂AlC(0001)", "family": "joints between two conductors", "design": {"substrate": "V2AlC", "film": "Pr", "fit": 1}, "method": "One abrupt interface between two stoichiometric slabs in vacuum, at 0 K, with the film strained to the substrate. Indices are on the axes of each space group's standard setting. Each crystal was relaxed beforehand in r²SCAN+rVV10 in VASP. The learned potential PET-MAD ranked its faces and endings, and with D3 chose the arrangement, and but for magnetic metals and some other magnets set the film's thinning and inner displacements and each slab's far face, which DFT holds as they are. r²SCAN+rVV10 in our DFT code (PAW, 480 eV, dipole correction) relaxed up to 6 Å on each side of the interface, and the same atoms of each slab alone, for up to three pairs of endings. The values are those of the pair with the highest work of separation less the cost of its two cuts, which is the potential's less what the bare slabs gain in DFT.", "check_against_measurements": {"summary": "The works were compared with published values for 30 pairs. The 6 pairs of solid elements, whose values rest on estimated surface energies, were 0.27 J/m² off (root mean square), but the 24 of a metal on a carbide, nitride or boride, mostly measured as liquid drops and then raised by 28% (the median by which the solid metals' calculated surface energies exceed their liquids' measured surface tensions), were 1.3 J/m² too high on average, and their differences hardly beat predicting none (1.15 against 1.26 J/m²). The work functions of 41 faces, nearly all of elements, were 0.31 eV off, and 0.11 eV too low on average. Works between other compounds, and the distance, are unchecked. About a fifth of the library was added after this comparison: most of its magnets, ordered alloys and semimetals, every crystal of over 24 atoms, and those with Pr, Nd or a noble gas.", "properties": {"work of separation": {"bar": "missed, with an error in a change of 1.18 J/m², against a bar of 0.45 and 1.44 for predicting no change", "least_change_taken_as_resolved": "1.45 J/m²"}, "contact potential": {"bar": "missed, with an error in a change of 0.41 eV, against a bar of 0.30 and 0.82 for predicting no change", "least_change_taken_as_resolved": "0.45 eV"}}}, "warnings": ["The 4f electrons of Pr are held in the core, as for a trivalent atom, by pslibrary's PAW files with an added f projector that was set by agreement with VASP.", "Nothing tests how far the two crystals would react in time, or whether this interface could be grown. Other faces, endings or oxygen contents can give very different values."], "substrate": {"formula": "V2AlC", "space_group": "P6_3/mmc", "lattice_lengths_A": [2.88, 2.88, 13.097], "face": "(0001)", "cells_in_the_ending": 1, "outer_planes_before_relaxing": "V, C at 1.1 Å, V at 2.3 Å", "on_the_relaxed_bare_face": "each element's outermost atom lies at a depth of 0.0 Å for V, 1.0 Å for C and 4.4 Å for Al", "bare_work_function_eV": 4.9}, "film": {"formula": "Pr", "space_group": "P6_3/mmc", "lattice_lengths_A": [3.727, 3.727, 11.948], "face": "(0001)", "cells_in_the_ending": 1, "outer_planes_before_relaxing": "Pr, Pr at 3.0 Å", "note": "The lattice lengths are the unstrained crystal's, and the bare levels the strained film's.", "bare_work_function_eV": 3.31}, "fit": "4 cells of Pr(0001) on 7 of V₂AlC(0001), with [1-210] along [5-4-10], in 50.3 Å² and 72 atoms; the film is strained by +2.2% and +2.2% in the plane and −2.6% along its normal", "values": {"work_of_separation_J_per_m2": 2.98, "shortest_distance_across_A": 2.82, "contact_potential_eV": -1.59}, "standard_errors": {}, "definitions": {"work_of_separation_J_per_m2": "The energy to part the interface into two relaxed slabs, with the film still strained.", "shortest_distance_across_A": "The shortest distance between an atom of the substrate and one of the film.", "contact_potential_eV": "The film's work function less the substrate's, on the bare faces that join."}, "search": ["the learned potential PET-MAD, with D3's dispersion, relaxed 32 placings of 2 pairs of endings, and has a work of separation of 3.38 J/m² for this one", "V₂AlC ends, before relaxing and in one cell of its face, in V, C at 1.1 Å, V at 2.3 Å", "Pr ends, before relaxing and in one cell of its face, in Pr, Pr at 3.0 Å", "the potential has no spin, and was given La in place of Pr"], "other_endings": ["in the same DFT with V₂AlC ending in Al, V at 2.1 Å, which ranks 0.59 J/m² behind: contact potential −0.94 eV and work of separation 2.43 J/m², with a bare work function of 4.25 eV for V₂AlC and Pr–Al nearest across (its joined cell's furthest atom, of Al, moved 0.26 Å)"], "bonding": "shortest distance across 2.82 Å (Pr–V, the film's atom first); contacts within 1.17 times their covalent radii and 0.7 Å of both atoms' shortest: Pr–V 17.9 per nm² at 2.82–3.50 Å", "structure": {"cell_A": [[-1.44, 7.482, 0.0], [-5.759, -4.988, 0.0], [0.0, 0.0, 35.84]], "symbols": "Al V C V Al V C V Al V C V Al V C V Al V C V Al V C V Al V C V Al V C V Al V C V Al V C V Al V C V Al V C V Al V C V Al V C V Pr Pr Pr Pr Pr Pr Pr Pr Pr Pr Pr Pr Pr Pr Pr Pr", "substrate_atoms": 56, "positions_from_the_learned_potential_A": [[-4.32, -0.83, 6.84], [-2.88, -1.66, 9.05], [-4.32, -2.49, 10.17], [-4.32, -0.83, 11.3], [-2.88, -1.66, 13.45], [-4.33, -0.82, 15.6], [-4.32, -2.5, 16.71], [-2.87, -1.67, 17.74], [-5.76, 1.67, 6.84], [-4.32, 0.83, 9.05], [-5.76, 0.0, 10.17], [-5.76, 1.67, 11.3], [-4.32, 0.83, 13.45], [-5.77, 1.66, 15.62], [-5.78, -0.01, 16.75], [-4.33, 0.79, 17.83], [-2.88, 1.67, 6.84], [-1.44, 0.83, 9.05], [-2.88, 0.0, 10.17], [-2.88, 1.67, 11.3], [-1.44, 0.83, 13.45], [-2.87, 1.67, 15.62], [-2.88, 0.01, 16.72], [-1.48, 0.84, 17.87], [-4.32, 4.16, 6.84], [-2.88, 3.33, 9.05], [-4.32, 2.5, 10.17], [-4.32, 4.16, 11.3], [-2.88, 3.33, 13.45], [-4.31, 4.14, 15.6], [-4.31, 2.48, 16.74], [-2.89, 3.34, 17.86], [-5.76, -3.32, 6.84], [-5.76, 3.33, 9.05], [-5.76, -4.98, 10.17], [-5.76, -3.32, 11.3], [-5.76, 3.33, 13.45], [-5.77, -3.33, 15.62], [-5.76, -4.97, 16.76], [-5.73, 3.33, 17.85], [-1.44, 4.16, 6.84], [-5.76, -1.66, 9.05], [-1.44, 2.5, 10.17], [-1.44, 4.16, 11.3], [-5.76, -1.66, 13.45], [-1.44, 4.15, 15.62], [-1.44, 2.5, 16.77], [-5.73, -1.69, 17.86], [-1.44, -0.83, 6.84], [-1.44, 5.82, 9.05], [-2.88, 4.99, 10.17], [-1.44, -0.83, 11.3], [-1.44, 5.82, 13.45], [-1.42, -0.83, 15.61], [-2.86, 4.98, 16.73], [-1.44, 5.85, 17.87], [-1.73, 2.6, 29.0], [-0.29, 0.95, 26.27], [-5.3, -1.81, 23.16], [-5.7, -4.09, 20.52], [-5.33, 3.84, 29.0], [-3.89, 2.2, 26.27], [-3.49, 4.12, 23.22], [-4.04, 1.76, 20.5], [-2.45, 6.34, 29.0], [-1.01, 4.69, 26.27], [-6.38, 1.67, 23.15], [-1.11, 4.2, 20.47], [-4.61, 0.1, 29.0], [-3.17, -1.54, 26.27], [-2.5, 0.73, 23.13], [-2.89, -1.64, 20.33]], "relaxed_positions_A": [[-4.32, -0.83, 6.84], [-2.88, -1.66, 9.05], [-4.32, -2.49, 10.17], [-4.32, -0.83, 11.3], [-2.88, -1.66, 13.45], [-4.33, -0.83, 15.6], [-4.31, -2.5, 16.74], [-2.86, -1.65, 17.81], [-5.76, 1.67, 6.84], [-4.32, 0.83, 9.05], [-5.76, 0.0, 10.17], [-5.76, 1.67, 11.3], [-4.32, 0.83, 13.45], [-5.76, 1.66, 15.61], [-5.77, -0.01, 16.75], [-4.32, 0.81, 17.81], [-2.88, 1.67, 6.84], [-1.44, 0.83, 9.05], [-2.88, 0.0, 10.17], [-2.88, 1.67, 11.3], [-1.44, 0.83, 13.45], [-2.88, 1.68, 15.6], [-2.88, 0.0, 16.71], [-1.46, 0.84, 17.81], [-4.32, 4.16, 6.84], [-2.88, 3.33, 9.05], [-4.32, 2.5, 10.17], [-4.32, 4.16, 11.3], [-2.88, 3.33, 13.45], [-4.32, 4.15, 15.61], [-4.32, 2.49, 16.75], [-2.9, 3.32, 17.87], [-5.76, -3.32, 6.84], [-5.76, 3.33, 9.05], [-5.76, -4.98, 10.17], [-5.76, -3.32, 11.3], [-5.76, 3.33, 13.45], [-5.76, -3.32, 15.61], [-5.76, -4.98, 16.74], [-5.76, 3.33, 17.86], [-1.44, 4.16, 6.84], [-5.76, -1.66, 9.05], [-1.44, 2.5, 10.17], [-1.44, 4.16, 11.3], [-5.76, -1.66, 13.45], [-1.44, 4.16, 15.62], [-1.44, 2.51, 16.75], [-5.74, -1.67, 17.86], [-1.44, -0.83, 6.84], [-1.44, 5.82, 9.05], [-2.88, 4.99, 10.17], [-1.44, -0.83, 11.3], [-1.44, 5.82, 13.45], [-1.43, -0.84, 15.6], [-2.87, 4.98, 16.75], [-1.44, 5.84, 17.86], [-2.07, 2.07, 29.17], [-0.62, 0.43, 26.44], [-5.61, -2.44, 23.43], [-6.44, -4.4, 20.53], [-5.67, 3.32, 29.17], [-4.22, 1.67, 26.44], [-3.53, 3.7, 23.44], [-4.35, 1.58, 20.53], [-2.79, 5.81, 29.17], [-1.34, 4.17, 26.44], [-6.45, 1.31, 23.44], [-1.37, 4.18, 20.52], [-4.95, -0.42, 29.17], [-3.5, -2.07, 26.44], [-2.79, 0.03, 23.47], [-3.38, -2.08, 20.54]], "largest_force_eV_per_A": 0.027}, "run_times": ["structure search with the learned potential PET-MAD and D3 (72 atoms): 134 s on 16 vCPUs (AMD EPYC).", "r²SCAN+rVV10 relaxation of a slab in our DFT code, 6 runs (56 to 72 atoms): 30 to 699 s each on 16 vCPUs (AMD EPYC).", "r²SCAN+rVV10 single point of a slab in our DFT code, 4 runs (56 to 72 atoms): 20 to 258 s each on 16 vCPUs (AMD EPYC, Intel Xeon).", "r²SCAN+rVV10 relaxation of a slab in our DFT code (16 atoms): 91 s on 16 vCPUs (AMD EPYC).", "r²SCAN+rVV10 single point of a slab in our DFT code (16 atoms): 68 s on 16 vCPUs (AMD EPYC)."]}